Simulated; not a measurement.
{"material": "amorphous Si₅₈Al₄₂ oxynitride with 18% N", "nominal_atomic_percent": {"Al": 15.9, "N": 11.19, "O": 50.97, "Si": 21.95}, "how_its_cells_were_made": "The learned potential PET-MAD-S 1.6 cooled 6 melts of about 99 atoms (starting temperature 4000 to 4300 K) at 88 to 95 K/ps, with its pressure corrected to DFT's, to 45% of their starting temperature, and then to 300 K in a few ps. VASP, in r²SCAN+rVV10 without spin, then relaxed each glass's atoms and volume at 0 K. Springs kept the hot anions from pairing. So fast a quench leaves more disorder than a real glass has, and the composition may really crystallise or unmix.", "cell": "Number 1 of 6. One cell's values scatter about the glass's.", "atoms_in_the_cell": {"Al": 15, "N": 11, "O": 50, "Si": 22}, "structure": {"method": "A learned potential's quench, last relaxed in r²SCAN+rVV10 by our DFT code.", "cubic_cell_side_angstrom": 10.643, "positions_angstrom": {"Al": [[8.53, 2.55, 2.78], [10.37, 0.09, 6.42], [8.75, 4.91, 4.49], [0.25, 2.78, 5.96], [8.77, 1.06, 0.02], [6.39, 3.61, 6.42], [0.49, 0.87, 3.4], [9.96, 7.36, 10.21], [7.03, 5.59, 2.41], [0.22, 8.38, 2.53], [6.09, 10.23, 9.24], [7.05, 9.8, 5.96], [2.66, 0.87, 5.3], [7.92, 8.59, 0.94], [2.94, 4.0, 2.18]], "N": [[7.71, 0.57, 9.31], [4.63, 9.12, 2.47], [0.77, 1.1, 5.19], [5.85, 6.5, 3.65], [3.21, 10.21, 4.19], [4.16, 10.09, 9.13], [0.8, 3.75, 9.12], [3.72, 4.84, 9.95], [10.58, 1.47, 10.46], [4.19, 7.66, 0.12], [1.92, 3.3, 0.85]], "O": [[10.22, 9.06, 6.0], [8.31, 6.45, 3.5], [5.83, 8.26, 8.7], [8.66, 3.44, 9.7], [3.04, 7.65, 8.38], [6.64, 7.34, 1.37], [7.55, 4.97, 5.94], [8.16, 7.85, 9.94], [1.78, 5.95, 0.16], [9.81, 5.68, 10.2], [3.22, 7.48, 4.04], [7.71, 8.9, 3.0], [6.18, 5.81, 9.33], [3.45, 0.85, 6.82], [2.21, 1.41, 9.02], [1.7, 3.74, 6.17], [8.19, 1.0, 3.56], [1.7, 9.81, 7.73], [9.74, 8.01, 1.21], [10.26, 2.2, 2.4], [9.49, 4.78, 7.71], [8.54, 0.2, 6.52], [0.4, 7.98, 9.04], [7.85, 4.08, 3.2], [0.34, 7.46, 3.98], [6.01, 3.27, 9.93], [7.42, 2.49, 7.23], [5.97, 10.19, 4.72], [1.27, 7.3, 6.59], [8.54, 10.34, 1.2], [3.6, 5.8, 2.04], [5.14, 1.19, 3.0], [4.58, 3.61, 2.61], [7.91, 6.94, 7.71], [1.65, 0.96, 2.11], [9.72, 3.55, 4.96], [5.18, 4.16, 7.56], [3.78, 5.1, 4.83], [10.16, 9.98, 3.17], [3.42, 2.45, 4.66], [7.86, 2.29, 1.09], [9.6, 6.36, 5.73], [7.38, 8.16, 5.48], [6.32, 10.56, 7.39], [1.83, 4.11, 3.51], [6.26, 9.48, 0.31], [1.86, 8.69, 2.11], [10.58, 1.67, 7.56], [7.26, 4.88, 0.87], [5.95, 2.96, 4.89]], "Si": [[9.87, 4.44, 9.24], [4.18, 8.42, 9.21], [0.7, 2.0, 9.02], [2.61, 3.96, 4.89], [4.19, 6.25, 3.72], [8.6, 5.79, 6.88], [7.6, 0.99, 7.69], [7.39, 3.53, 0.09], [2.0, 4.36, 10.19], [5.21, 4.47, 9.14], [8.58, 10.29, 2.84], [3.4, 6.2, 0.39], [5.36, 8.39, 1.16], [2.97, 0.22, 8.2], [3.05, 8.85, 3.17], [4.9, 2.57, 3.79], [1.54, 8.16, 7.94], [7.0, 7.14, 9.01], [4.84, 10.37, 3.63], [0.07, 7.61, 5.53], [0.85, 2.01, 1.18], [7.17, 7.56, 4.02]]}}, "density": {"method": "The volume that VASP's r²SCAN+rVV10 gave after the learned potential's quench.", "known_error": "It was 4% from the measured density (root mean square) in 45 oxide glasses and dense films.", "g_per_cm3": 2.72}, "thermal_conductivity": {"method": "Calculated by the harmonic theory of Allen and Feldman, in r²SCAN+rVV10 without spin, by our plane-wave PAW DFT code. That relaxed the cell's atoms again at its volume, to 0.003 eV/Å, and found its force constants by perturbation theory, at 500 eV and Γ. They were interpolated to 4×4×4 wavevectors, with the long-ranged forces of the Born charges. A mode's diffusivity sums its couplings to the others by the heat flux, and we gave that sum's delta function a Gaussian's standard deviation of 1.6 meV, which is four spacings of the lower half of the modes. The modes have Bose–Einstein statistics, and the structure is frozen at every temperature. Anharmonicity, the long free paths of sound waves, any electrons' heat and a film's interfaces are left out.", "known_error": "It usually reads low, and it failed its check on films. For about 55 bulk oxide glasses at room temperature, it gave a median 0.8 of the measured value, and 0.65 to 1.1 for eight in ten. About a quarter of those were measured as diffusivities, which we multiplied by our own heat capacities. For 19 oxide and nitride films the median was 0.8 too, but that range was 0.5 to 1.6, and it predicted the changes between one laboratory's films no better than assuming none. In–Zn and In–Ga–Zn oxides read 0.45 to 0.75, and no oxide of Hf or Zr could be checked. Other temperatures are nearly unchecked, and the cold values can be much lower still, as Si₃N₄'s was at 100 K.", "at_300_k_w_per_m_k": 1.05, "along_x_y_and_z_at_300_k_w_per_m_k": [1.03, 1.09, 1.02], "by_temperature_w_per_m_k": {"100 K": 0.442, "150 K": 0.665, "200 K": 0.831, "250 K": 0.955, "300 K": 1.05, "400 K": 1.17, "500 K": 1.25, "600 K": 1.3}}, "dielectric_response": {"method": "Perturbation theory in r²SCAN+rVV10 by our DFT code, on a shifted 2×2×2 mesh, with the ions' part from the harmonic modes at Γ. One soft mode can dominate that part in a cell.", "known_error": "These weren't themselves checked against measurements. In 356 oxide cells both constants were a median 2% above those of a method in VASP, whose static constant erred by about 25% against measured oxides. That one was 1.6 to 1.8 times too high for five of nine films with much La or Zr, and only 0.4 to 0.6 of the four highest measured constants, those of Nb₂O₅, SrTa₂O₆, LaLuO₃ and a bismuth borate.", "electronic_dielectric_constant": 2.71, "static_dielectric_constant": 6.38, "mean_born_charges_e": {"Al": 2.77, "N": -2.09, "O": -1.75, "Si": 3.14}}, "run_times": ["r²SCAN+rVV10 relaxation, perturbation theory with a field and Allen–Feldman sums in our DFT code (98 atoms): 327 s on 16 vCPUs (AMD EPYC)."]}